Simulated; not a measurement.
{"formula": "CaSn4Te5", "space_group": "Immm", "property": "dielectric response", "method": {"name": "r²SCAN perturbation theory for the field, and r²SCAN+rVV10 finite displacements for the vibrations, at 0 K", "program": "dft", "known_error": "In our tests against measurements, in r²SCAN, electronic permittivities of main-group and closed-shell compounds were typically 4% too high (65 crystals)."}, "notes": ["In our tests on crystals that have gaps under 1.5 eV and no Pb or Bi, the electronic permittivity was up to 40% off.", "The indices and the reflectance, at normal incidence, hold well below the gap and above the vibrations, and the polarisability is by Clausius and Mossotti's relation. A single permittivity is a mean over directions, and the single index and the reflectance follow from the mean electronic permittivity. The principal indices are listed lowest first, and the birefringence is their spread.", "Tensors have x along a and y in the plane of a and b, and a Born tensor is that of the atom at its site's listed position, with a row for each direction of the field. An element's sites are numbered in the structure's order.", "The listed frequencies are harmonic, at Γ and transverse, with each degenerate set given once. Stability away from Γ wasn't calculated.", "The remaining notes are on the crystal's structure and ground state.", "The ground state's two gaps alone don't show whether spin–orbit coupling has inverted the bands.", "With spin–orbit coupling a gap in r²SCAN+rVV10 is usually too narrow, unless the bands are inverted, so it needn't be nearer the real one than the gap without."], "caution": "Some of these results are doubtful; see the notes after them.", "structure": {"cell": {"a": 4.485, "b": 6.333, "c": 22.481}, "sites": [["Ca", "2a", 0, 0, 0], ["Sn", "4i", 0, 0, 0.2009], ["Sn", "4i", 0, 0, 0.3999], ["Te", "2d", 0.5, 0, 0.5], ["Te", "4j", 0.5, 0, 0.1003], ["Te", "4j", 0.5, 0, 0.3005]], "relaxed_in": "r²SCAN+rVV10", "starting_structure": "a calculated one from the Alexandria database"}, "values": {"static_permittivity": null, "electronic_permittivity": 30.3, "ionic_permittivity": null, "refractive_index": 5.51, "principal_refractive_indices": [4.977, 5.379, 6.108], "birefringence": 1.13, "reflectance_below_the_gap": 0.48, "electronic_polarisability_Å3_per_formula_unit": 69.1, "static_permittivity_tensor": null, "electronic_permittivity_tensor": [[28.9, 0, 0], [0, 37.3, 0], [0, 0, 24.8]], "born_charges_e": [{"site": "Ca", "mean": 2.45, "tensor": [[2.25, 0, 0], [0, 1.43, 0], [0, 0, 3.66]]}, {"site": "Sn1", "mean": 6.09, "tensor": [[6.2, 0, 0], [0, 7.39, 0], [0, 0, 4.67]]}, {"site": "Sn2", "mean": 6.95, "tensor": [[7.17, 0, 0], [0, 7.24, 0], [0, 0, 6.45]]}, {"site": "Te1", "mean": -5.25, "tensor": [[-6.99, 0, 0], [0, -2.17, 0], [0, 0, -6.59]]}, {"site": "Te2", "mean": -5.42, "tensor": [[-4.66, 0, 0], [0, -7.08, 0], [0, 0, -4.51]]}, {"site": "Te3", "mean": -6.22, "tensor": [[-6.33, 0, 0], [0, -7.18, 0], [0, 0, -5.15]]}], "infrared_active_frequencies_cm-1": [12, 24, 41, 54, 57, 59, 68, 69, 73, 94, 98, 118, 156, 176, 176], "permittivity_that_each_adds": null, "other_optical_frequencies_cm-1": [37, 46, 47, 54, 63, 66, 71, 83, 88, 96, 102, 128], "highest_polar_longitudinal_frequency_cm-1": 184}, "ground_state": {"method": "r²SCAN+rVV10", "program": "dft", "energy_above_hull_meV_per_atom": 19, "magnetic_order": "none"}, "notes_on_the_results": {"notes": ["The least direct gap is only 0.50 eV in r²SCAN+rVV10, whose gaps are usually too narrow, so the electronic permittivity and the figures that grow with it may be too large. In our tests r²SCAN's ε∞ was 7% above measurement in GaAs, but 29% in Cu₂O, whose band edge has d states.", "The static permittivity is too unsure to count as a result. A polar vibration, at 12 cm⁻¹, is too near zero to tell whether the crystal would distort, since for such a vibration a real frequency under 20 cm⁻¹ can't be told from an imaginary one. As calculated, the static permittivity would be 730 along a, 3107 along b and 126 along c, with a mean of 1321. The polar vibrations' mean frequency, weighted by what each adds and taken over inverse squares, is only roughly 14 cm⁻¹.", "The lowest optical vibration's kinetic energy is 59% Sn and 40% Te, and the highest one's 87% Ca.", "Spin–orbit coupling may invert the bands, and these values, which leave it out, could then be far off.", "The structure's symmetry forbids piezoelectricity.", "The remaining notes are on the crystal's structure and ground state.", "In r²SCAN+rVV10, a gap as narrow as this crystal's is often half the real one, or less."]}, "run_times": {"this_property": ["r²SCAN+rVV10 finite-difference Γ-point phonons with their ground state, 2 runs (10 atoms): 2.4 min (120 k-points) and 6.5 min (480 k-points) on 16 vCPUs (Intel Xeon).", "r²SCAN DFPT permittivity and Born charges with their ground state (10 atoms, 120 k-points, 540-point k-mesh for the density and further k-points of its own for the field's response): 3.8 min on 16 vCPUs (AMD EPYC).", "Together these used 3.4 vCPU-hours."]}}